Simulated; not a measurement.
{"formula": "ScHfNi2Ga4", "space_group": "Amm2", "property": "electric field gradients and quadrupole couplings", "method": {"name": "r²SCAN", "program": "our DFT code", "known_error": "In our tests on 74 crystals, 83 quadrupole couplings of various elements lay typically 10% from the measured ones, and within 25% four times in five, though small ones can be far off."}, "notes": ["The gradients are for atoms at rest. Vzz is the tensor's principal value of largest size. A coupling is the size of eQVzz/h, for the isotope's tabulated quadrupole moment Q (Stone, IAEA, INDC(NDS)-0833, 2021). A site's number counts its element's sites in the structure's order.", "Spin–orbit coupling is left out, which can move the gradients at and beside Hf. In our tests it moved some heavy elements' by next to nothing, and Bi's in Bi₂Se₃ by over half."], "caution": "Some of these results are doubtful; see the notes after them.", "values": {"sites": {"Sc": {"Vzz_1e21_V_per_m2": -1.51, "asymmetry": 0.66, "isotope": "45Sc", "quadrupole_coupling_size_MHz": 8.02, "highest_NQR_line_MHz": 1.64}, "Hf": {"Vzz_1e21_V_per_m2": -11.3, "asymmetry": 0.39, "isotope": "177Hf", "quadrupole_coupling_size_MHz": 919, "highest_NQR_line_MHz": 194}, "Ni1": {"Vzz_1e21_V_per_m2": 3.43, "asymmetry": 0.58, "isotope": "61Ni", "quadrupole_coupling_size_MHz": 13.4, "highest_NQR_line_MHz": 7.08}, "Ni2": {"Vzz_1e21_V_per_m2": 2.92, "asymmetry": 0.89, "isotope": "61Ni", "quadrupole_coupling_size_MHz": 11.5, "highest_NQR_line_MHz": 6.44}, "Ga1": {"Vzz_1e21_V_per_m2": 5.75, "asymmetry": 0.23, "Vzz_axis": "along c", "isotope": "69Ga", "quadrupole_coupling_size_MHz": 23.8, "highest_NQR_line_MHz": 12.0}, "Ga2": {"Vzz_1e21_V_per_m2": 4.12, "asymmetry": 0.07, "Vzz_axis": "along c", "isotope": "69Ga", "quadrupole_coupling_size_MHz": 17.0, "highest_NQR_line_MHz": 8.53}}}, "structure": {"cell": {"a": 6.32, "b": 4.033, "c": 9.469}, "sites": [["Sc", "2a", 0, 0, 0], ["Hf", "2b", 0.5, 0, 0.1517], ["Ni", "2a", 0, 0, 0.2808], ["Ni", "2b", 0.5, 0, 0.8706], ["Ga", "4c", 0.201, 0, 0.7109], ["Ga", "4c", 0.2994, 0, 0.4401]], "relaxed_in": "r²SCAN", "starting_structure": "a calculated one from the Open Quantum Materials Database"}, "ground_state": {"method": "r²SCAN", "program": "our DFT code", "energy_above_hull_meV_per_atom": 0, "magnetic_order": "none"}, "notes_on_the_results": {"notes": ["By Löwdin's projections, Ga1's p orbital along the axis of Vzz holds 0.75 electrons, and the two across it 0.88 each on average; Ga2's p orbital along the axis of Vzz holds 0.77 electrons, and the two across it 0.87 each on average. These counts move charge from anions to cations, so they compare only between sites with like neighbours, and to about 0.03 electron. In our tests an imbalance of under 0.2 electron followed the gradient poorly.", "The gradient at Ni1 and Ni2 is less sure than the known error says. In our repeats of gradients over 0.3 × 10²¹ V/m² that passed our other checks, our DFT code's and VASP's sizes differed by over a quarter at 17 of 48 sites of Ni and 12 of 44 of Ir, against 4% of all others.", "At Sc, Hf, Ni1 and Ni2, a coarser mesh of k-points may change the gradient by up to a quarter, or by 0.04 × 10²¹ V/m² where it is small.", "Where the asymmetry is near 1, Vzz's sign and axis say little."]}, "run_times": {"this_property": ["Our DFT code, r²SCAN single point with electric field gradients, 2 runs (8 atoms): 36 s (1,470 k-points) and 56 s (3,240 k-points) on 16 vCPUs (AMD EPYC).", "Our DFT code, r²SCAN single point (8 atoms, 800 k-points): 83 s on 4 vCPUs (AMD EPYC).", "Together these used 30 vCPU-minutes."]}}